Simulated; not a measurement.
{"formula": "KBr", "space_group": "Fm-3m", "property": "the thermal expansion, the Grüneisen parameter, and the volume and bulk modulus when warm", "method": {"name": "quasi-harmonic phonons, starting from the crystal as relaxed in r²SCAN+rVV10", "program": "The DFT code; the learned potential PET-OMAD; the learned potential PET-MAD; the learned potential PET-OMat", "settings": {"functional": "r2SCAN", "axes": false}, "run_in": "r²SCAN+rVV10", "by_quantity": ["bulk modulus: r²SCAN+rVV10, Reuss's bound at 300 K", "Grüneisen parameter, linear thermal expansion: r²SCAN+rVV10, quasi-harmonic to first order, at 300 K", "heat capacity: r²SCAN+rVV10, quasi-harmonic to first order, at constant pressure, with the electrons' part, if any, at 300 K"], "in_general": "Phonons at a few wavevectors are calculated with the crystal pulled and pushed, after relaxing it in the chosen functional. Grüneisen's relation gives the expansion, at the volume of 0 K. Further anharmonicity and magnetic disorder are left out. For 50 simple crystals at 300 K, PBEsol and r²SCAN were typically 5–10% off measurement, and one time in ten a quarter off (Adachi, 2009; Corruccini and Gniewek, 1961; others). The DFT code gives the forces and stresses. Our own scripts take the compliance and the phonons by finite differences, and sum over the modes. Learned potentials, on structures that they relaxed, usually guide the choice of wavevectors and swelling.", "caveats": ["Learned potentials only chose its wavevectors and screened its stability.", "Here the full approximation takes each frequency as a straight line in the strain. In our test on seven cubic crystals, a fifth to a third of its rise over the first-order value came from that simplification.", "This first-order formula was chosen here over the full quasi-harmonic one because it matched measured expansions better, and this crystal may have been among those compared."]}, "caution": "Some of these results are doubtful; see the notes after them.", "values": {"mean_linear_thermal_expansion_at_300_K_by_r²SCAN+rVV10_in_10⁻⁶/K": 34.1, "mean_linear_thermal_expansion_from_300_to_1000_K_by_r²SCAN+rVV10_in_10⁻⁶/K": null, "mean_Grüneisen_parameter_at_300_K_by_r²SCAN+rVV10": 1.51, "thermal_pressure_coefficient_at_300_K_by_r²SCAN+rVV10_in_MPa/K": 1.74, "Reuss_bulk_modulus_at_300_K_by_r²SCAN+rVV10_in_GPa": "15.3 (and 17.6 at 0 K without vibrations)", "heat_capacity_at_constant_pressure_at_300_K_by_r²SCAN+rVV10_in_J/(K·mol_of_atoms)": 25.6, "volume_at_300_K_with_vibrations_by_r²SCAN+rVV10_in_Å³_per_atom": "36.11 (and 34.97 without them)", "mean_linear_thermal_expansion_at_300_K_in_the_full_quasi-harmonic_approximation_by_r²SCAN+rVV10_in_10⁻⁶/K": null, "share_of_the_positive_part_of_the_expansion_at_300_K_that_modes_with_a_negative_Grüneisen_parameter_cancel_by_r²SCAN+rVV10_in_%": 0}, "structure": {"cell": {"a": 6.54}, "sites": [["K", "4a", 0, 0, 0], ["Br", "4b", 0.5, 0.5, 0.5]], "relaxed_in": "r²SCAN+rVV10", "starting_structure": "a measured one from the Crystallography Open Database"}, "notes_on_the_results": {"notes": ["Thermal expansion, quasi-harmonic to first order, in the DFT code with r²SCAN+rVV10. The phonons are frozen waves at 6 special wavevectors, in supercells of up to 12 atoms, with the crystal pulled and pushed by up to 0.8%. As a check, a set that samples the zone more coarsely (5 special wavevectors, in supercells of up to 8 atoms) gives a mean coefficient of 32.6 × 10⁻⁶/K and a mean Grüneisen parameter of 1.45. Both sets were chosen by the learned potentials PET-OMAD and PET-MAD, which give 42.8 and 37.5 × 10⁻⁶/K for the mean coefficient, on structures that the potentials relaxed and DFT didn't.", "At 300 K the mean linear coefficient is 34.1 × 10⁻⁶/K. The mean coefficient is 28.6 at 100 K, 33.1 at 200 K, 34.4 at 400 K and 34.6 at 500 K. By 700 K its mean length has changed by over 1.7%, beyond which this first-order theory isn't trusted. At face value, and if the crystal stays solid, it gives 34.7 at 700 K, 34.8 at 1000 K, 34.8 at 1300 K and an average of 34.6 from 300 to 1000 K, which isn't counted as a result. The modes and the stiffness are kept as at 0 K, so a real crystal's coefficient usually rises further when hot.", "At 300 K the coefficient is the mean Grüneisen parameter, 1.51, times the heat capacity, 1.15 J/(K cm³), over three times the bulk modulus, 17.1 GPa by Reuss's bound, all at the volume that zero-point motion gives at 0 K. The first two multiply to the thermal pressure coefficient, by which the pressure rises at fixed volume: 1.74 MPa/K. The full quasi-harmonic approximation, which lets the crystal soften as it swells, gives 43.2 × 10⁻⁶/K, which differs by over 15%, and so isn't counted as a result. In our test on alkali halides it was, in PBEsol, 30 to 60% above measurement, and in r²SCAN 10 to 25%, while the first-order value was within 10% in both. Here the full approximation takes each frequency as a straight line in the strain. In our test on seven cubic crystals, a fifth to a third of its rise over the first-order value came from that simplification.", "The lowest third of the modes, at 55 cm⁻¹ on average and with 77% of their kinetic energy on Br, have a Grüneisen parameter of 0.82, and add 6.2 × 10⁻⁶/K to the mean coefficient. For the middle third (98 cm⁻¹, 53% on Br) those are 1.76 and 13.2, and for the highest (133 cm⁻¹, 80% on K) 1.97 and 14.6. In the coarser set of wavevectors the parameters differ from these by up to 0.21, and the frequencies by up to 1%. No mode at these wavevectors has a negative Grüneisen parameter.", "Zero-point motion changes the static crystal's volume by +0.79%, and warming to 300 K by a further +2.44%, which makes 36.11 Å³ per atom. That takes the bulk modulus from the static crystal's 17.6 GPa to 15.3. The heat capacity at 300 K is 24.5 J/(K·mol of atoms) at constant volume, and 25.6 at constant pressure.", "The calculated modes' frequencies follow, in cm⁻¹ at the volume of 0 K, with each one's Grüneisen parameter under an even pressure in brackets. At q = (1/6, 1/6, 1/6), which stands for 7.4% of the zone: 2 × 33 (2.02), 42 (1.41), 2 × 120 (2.21), 164 (1.25). At L, which stands for 3.7% of the zone: 2 × 75 (2.09), 95 (1.36), 2 × 105 (2.13), 149 (1.26). At q = (1/2, 1/6, 1/6), which stands for 22.2% of the zone: 42 (0.83), 48 (0.83), 84 (2.00), 116 (2.10), 122 (2.26), 146 (1.38). At q = (1/2, 1/2, 1/6), which stands for 22.2% of the zone: 56 (0.46), 75 (2.11), 89 (1.60), 104 (2.13), 121 (2.20), 143 (1.40). At q = (5/6, 1/6, 1/6), which stands for 22.2% of the zone: 49 (0.30), 57 (0.36), 76 (0.20), 123 (2.31), 126 (2.29), 133 (2.09). At q = (5/6, 1/2, 1/6), which stands for 22.2% of the zone: 64 (0.35), 65 (0.32), 83 (1.61), 114 (2.03), 126 (2.32), 134 (1.96). Here q is in the reciprocal axes of the conventional cell.", "In DFT the crystal is stable at the wavevectors that were calculated, near the volume that zero-point motion gives it, and hasn't been tested elsewhere. It is stable throughout the zone in the learned potentials PET-OMAD, PET-MAD and PET-OMat, on structures that the potentials relaxed and DFT didn't. Left out are defects, melting and other changes of phase, and any anharmonicity beyond the modes' shift with strain."], "on_the_method": {"caveats": ["The full quasi-harmonic approximation, which lets the crystal soften as it swells and here, as a simplification, takes each frequency as a straight line in the strain, gives 43.2 × 10⁻⁶/K, which differs by over 15%, and so isn't counted as a result. In our test on alkali halides it was, in PBEsol, 30 to 60% above measurement, and in r²SCAN 10 to 25%, while the first-order value was within 10% in both."]}}, "run_times": {"this_calculation": ["The learned potential PET-OMAD, relaxation, and quasi-harmonic phonons in supercells (2-atom unit cell): 27 s on 4 vCPUs (AMD EPYC).", "The learned potential PET-MAD, relaxation, and quasi-harmonic phonons in supercells (2-atom unit cell): 26 s on 4 vCPUs (AMD EPYC).", "The learned potential PET-OMat, relaxation, and quasi-harmonic phonons in supercells (2-atom unit cell): 25 s on 4 vCPUs (AMD EPYC).", "r²SCAN+rVV10 single point, 38 runs: from 4 s (2 atoms, 7×7×7 k-mesh) to 6.9 min (12 atoms, 3×3×3 k-mesh) on 4 vCPUs (Intel Xeon), summing to 1.7 h.", "Together these used 6.9 vCPU-hours."]}}